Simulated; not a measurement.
{"formula": "CaZn5Ga2", "space_group": "Immm", "property": "plasma frequency and Fermi velocity", "method": {"name": "r²SCAN", "program": "The DFT code and BoltzTraP2 26.3.1", "known_error": "In our tests on 28 metals, its plasma frequencies missed the measured ones by 13% in the median and were mostly too high, most of all in the magnets Fe and FeSn, at 1.7 and 2.6 times the measured."}, "notes": ["BoltzTraP2 interpolated the bands from 645 irreducible k-points. The sums over the Fermi surface are at 300 K, without spin–orbit coupling. The plasma frequency is Drude's, unscreened. All electrons are taken to have one mean free path λ, which isn't calculated. Correlations that make electrons heavier are left out."], "values": {"plasma_frequency_eV": 5.86, "rms_fermi_velocity_1e5_m_per_s": 10.4, "resistivity_times_mean_free_path_1e-16_ohm_m2": 15.2, "lowest_plasma_frequency_eV": 5.37, "highest_plasma_frequency_eV": 6.28, "resistivity_times_mean_free_path_along_best_axis_1e-16_ohm_m2": 13.8, "resistivity_times_mean_free_path_along_worst_axis_1e-16_ohm_m2": 17.1}, "structure": {"cell": {"a": 4.006, "b": 7.13, "c": 9.739}, "sites": [["Ca", "2a", 0, 0, 0], ["Zn", "2d", 0.5, 0, 0.5], ["Zn", "8l", 0, 0.1832, 0.3638], ["Ga", "4j", 0.5, 0, 0.2451]], "relaxed_in": "r²SCAN", "starting_structure": "a calculated one from the Alexandria database"}, "ground_state": {"method": "r²SCAN", "program": "dft", "energy_above_hull_meV_per_atom": 57, "magnetic_order": "none"}, "notes_on_the_results": {"notes": ["The plasma frequency is 6.28 eV along a, 5.88 along b and 5.37 along c, with a root mean square of 5.86. On their own k-mesh, these sums have 0.21 states per eV and atom at the Fermi level.", "The resistivity times λ is 13.8 × 10⁻¹⁶ Ω m² along a, 15.1 along b and 17.1 along c, with a harmonic mean of 15.2."]}, "run_times": {"this_property": ["r²SCAN single point with band energies (8 atoms, 320 k-points, bands at 98 k-points): 20 s on 4 vCPUs (AMD EPYC).", "r²SCAN single point with band energies, 4 runs (8 atoms, 320 k-points): from 11 s to 14 s (both of those: bands at 320 k-points) on 16 vCPUs (AMD EPYC), summing to 49 s.", "BoltzTraP2, band interpolation and Boltzmann transport, 3 runs (8 atoms, 5 bands): from 8 s (244 irreducible k-points) to 13 s (645 irreducible k-points) on 4 vCPUs (AMD EPYC), summing to 30 s.", "Together these used 16 vCPU-minutes."]}}